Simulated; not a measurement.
{"formula": "NiGaIO6", "space_group": "P-31c", "property": "magnetic ground state among collinear orders", "method": {"name": "r²SCAN", "program": "dft", "known_error": "On insulators without a U in our tests, it told rightly whether a magnet has a net moment or is an antiferromagnet in 124 of 135, missed measured ordered moments by 0.4 μB on average, and gave an order to 9 of 22 that really have none. Its competing phases and elements may have used any of our builds. Put on one zero, their energies agreed within 0.13 meV per atom in nine of ten, but about one magnetic run in fifty ended in another state."}, "notes": ["The moments are spins alone, and a site's is that within a sphere whose radius is about 0.4 of its atom's shortest bond.", "The values with spin–orbit coupling rest on a further run, with no atom moved and the spins started along c. All the others leave it out."], "caution": "Some of these results are doubtful; see the notes after them.", "values": {"magnetic_order": "antiferromagnetic", "kind_of_order_is_decided_in_this_method": true, "net_moment_μB_per_formula_unit": 0.0, "site_moments_μB": {"Ni": [1.7, -1.7]}, "with_spin_orbit": {"sizes_of_spin_moments_μB": {"Ni": 1.7}}, "without_it_on_the_same_k_points": {"sizes_of_spin_moments_μB": {"Ni": 1.7}}, "list_of_orders": [{"order": "the ground state's order (spins opposed in all of the Ni–Ni pairs at 4.41 Å and none at 5.00 Å)", "energy_meV_per_magnetic_atom": -11.1}, {"order": "spins opposed in none of the Ni–Ni pairs at 4.41 Å and 2/3 at 5.00 Å", "energy_meV_per_magnetic_atom": -7.2}, {"order": "spins opposed in half of the Ni–Ni pairs at 4.41 Å and none at 5.00 Å", "energy_meV_per_magnetic_atom": -5.6}, {"order": "spins opposed in half of the Ni–Ni pairs at 4.41 Å and 2/3 at 5.00 Å", "energy_meV_per_magnetic_atom": -5.0}, {"order": "parallel spins", "energy_meV_per_magnetic_atom": 0}]}, "structure": {"cell": {"a": 5.005, "c": 8.828}, "sites": [["Ni", "2b", 0, 0, 0], ["Ga", "2c", "1/3", "2/3", 0.25], ["I", "2d", "2/3", "1/3", 0.25], ["O", "12i", 0.0128, 0.3588, 0.6319]], "relaxed_in": "r²SCAN", "starting_structure": "a calculated one from the Alexandria database"}, "ground_state": {"method": "r²SCAN", "program": "dft", "energy_above_hull_meV_per_atom": 30}, "notes_on_the_results": {"notes": ["By their coarse meshes of k-points, the list's energies can be several meV off.", "Spins are opposed in all of the Ni–Ni pairs at 4.41 Å and in none at 5.00 Å. The spins form alternating (001) layers, 4.4 Å apart.", "This is the lowest state found from eight collinear starts. The list's distances and energies, per Ni, are from rougher runs with fewer k-points, on the structure relaxed from parallel spins. With the full k-points, and relaxed only where that promised a gain, this state lies 11.1 meV per Ni below parallel spins. Relaxing this order promised next to no gain, so its structure is the one to which the parallel start relaxed. The list leaves out further states, from −2.9 up.", "Without a U, the gap in r²SCAN of a compound with moments on an open d shell can be several times too narrow."]}}